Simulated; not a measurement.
{"formula": "NaBiO3", "space_group": "R-3", "property": "relaxed structure and ground state", "method": {"name": "rev-vdW-DF2", "program": "VASP 6.6.1", "in_general": "The crystal is relaxed with density functional theory in VASP, a plane-wave PAW code, using rev-vdW-DF2, a nonlocal van der Waals functional, with spin. DFT starts from a learned potential's guess (PET-MAD or PET-OMat) where that lies near the starting structure, and from the starting structure too where the guess goes far. A few collinear magnetic orders are tried wherever a moment survives, and the relaxation keeps the starting symmetry unless such an order lowers it. All this is at 0 K, for perfectly ordered crystals, without zero-point energy, spin–orbit coupling or a Hubbard U. VASP gives the energies, forces and stresses, and our own optimiser moves the atoms and the cell, with the stress corrected for the finite cutoff."}, "values": {"volume_Å3_per_atom": 14.66, "density_g_per_cm3": 6.34, "formation_energy_eV_per_atom": -1.258, "band_gap_eV": 1.12, "least_direct_gap_eV": 1.24, "magnetic_order": "none"}, "structure": {"cell": {"a": 5.642, "c": 15.951}, "sites": [["Na", "6c", 0, 0, 0.1381], ["Bi", "6c", 0, 0, 0.344], ["O", "18f", 0.0181, 0.3871, 0.9245]], "relaxed_in": "rev-vdW-DF2", "starting_structure": "a measured one from the Crystallography Open Database", "before_relaxation": {"space_group": "R-3", "cell": {"a": 5.567, "c": 15.989}, "sites": [["Na", "6c", 0, 0, 0.1446], ["Bi", "6c", 0, 0, 0.3428], ["O", "18f", 0.0174, 0.3888, 0.9256]]}}, "measured": ["Measured at an unlisted temperature: a = 5.567 Å and c = 15.989 Å (Kumada et al., Materials Research Bulletin 35, 2397, 2000; COD 1526788). The relaxed volume is 2.5% larger. In the measured cell, the relaxed fractional coordinates put every atom within 0.11 Å of its measured place."], "notes_on_the_results": {"notes": ["Relaxed NaBiO₃: space group R-3, 10 atoms in the primitive cell, 14.66 Å³ per atom, 6.34 g/cm³", "Neighbours: Na has 6 O (3 at 2.36 and 3 at 2.55 Å) [NaO₆ octahedron, angles 70 to 103°]. Bi has 6 O (3 at 2.12 and 3 at 2.18 Å) [BiO₆ octahedron, angles 81 to 98°]. O has 2 Bi at 2.12 and 2.18 Å and 2 Na at 2.36 and 2.55 Å. The shortest Bi–Bi distance is 3.28 Å, Na–Bi 3.28 Å and Na–Na 3.38 Å.", "Formation energy: −1.258 eV per atom, from bcc Na (space group Im-3m), rhombohedral Bi (space group R-3m) and O₂ molecules.", "Magnetism: no moments survive from a start with parallel spins.", "Band gap (rev-vdW-DF2): 1.12 eV, indirect, from a point near k = (0.53, −0.39, 0.33) to Γ. The least direct gap is 1.24 eV, at Γ. Here k is in the reciprocal axes of the conventional cell."]}, "run_times": {"this_calculation": ["VASP, rev-vdW-DF2 single point, 2 runs (10 atoms): 53 s (162 k-points) and 55 s (50 k-points, spin-polarised, light settings) on 16 vCPUs (Intel Xeon).", "The learned potential PET-OMat, finite-difference Hessian to precondition DFT's relaxation (10 atoms): 9 s on 4 vCPUs (Intel Xeon).", "VASP, rev-vdW-DF2 relaxation (10 atoms, 50 k-points, 4 steps): 89 s on 16 vCPUs (Intel Xeon).", "VASP, rev-vdW-DF2 single point with band energies (10 atoms, 4×4×4 k-mesh, bands at 130 k-points): 1.8 min on 16 vCPUs (AMD EPYC).", "Together these used 81 vCPU-minutes."]}}